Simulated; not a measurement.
{"material": "amorphous W₆₆Ni₃₄", "family": "amorphous metals", "design": {"base": "W", "second": "Ni", "second_percent": 34, "third": null, "third_percent": 0, "fourth": null, "fourth_percent": 0}, "nominal_atomic_percent": {"Ni": 34.0, "W": 66.0}, "method": "One cell of this glass, which learned potentials quenched from the melt and DFT then relaxed. One cell's values scatter about the glass's. So fast a quench leaves more disorder than a real glass has, and the composition may really crystallise or unmix. VASP then calculated the cells in r²SCAN at one k-point, without spin. A cell counts as relaxed if no force is over 0.15 eV/Å. For the moduli, our DFT code relaxed the atoms of this cell further, to a tolerance of 0.01 eV/Å, in r²SCAN at one k-point, at VASP's volume and with spin treated as in VASP. Atoms moved by up to 0.50 Å, so the moduli are of a slightly different structure from the other values'. Our DFT code then relaxed the atoms again under each of six strains, at ±1%. A cell gives no moduli if an atom then moves by over 0.15 Å. One k-point is coarse for a metal, so a finer mesh could move the moduli either way. The moduli are Voigt's averages, an upper bound. Neighbours are counted within the mean of their solid-angle shells, and their means are over the atoms. The mean bond length averages each kind of bond's median. The formation energy is from the elements' crystals and molecules, whose runs had their own cutoff and k-meshes, with no correction.", "check_against_measurements": {"summary": "Against measurements on amorphous metals, this method's mean error, and its root-mean-square error in a change, were: density 3% high and 9% (31 cases); Young's modulus 9% low and 17% (58 cases, and 2 with no value). Over amorphous materials of all sorts, they were 1% high and 2% for 50 bond lengths, and 1% high and 13% for 53 coordination numbers. No formation energy or thermal conductivity was compared. Magnetisations were compared almost only for alloys rich in Fe, Co and Ni. The spins start parallel, so a dilute alloy can keep a moment here and really be no ferromagnet, as Co₄₅Y₅₅ did, with 0.12 T. Moduli for which DFT relaxed the atoms under strain, as here, weren't compared with measurements. In those that were, a learned potential proposed how the atoms shift, which relaxes them less fully, and so gives stiffer values. So this record's method is probably further below measured moduli, on average, than that comparison shows.", "properties": {"density": {"bar": "missed, with an error in a change of 9%, against a bar of 5.5% and 80% for predicting no change", "least_change_taken_as_resolved": "10%"}, "Young's modulus": {"bar": "unchecked", "least_change_taken_as_resolved": "22%"}}}, "atoms_in_the_cell": {"Ni": 34, "W": 66}, "density_g_per_cm3": 16.396, "youngs_modulus_gpa": 159.843, "mean_coordination": 12.48, "mean_bond_length_angstrom": 2.734, "formation_energy_ev_per_atom": 0.277, "bulk_modulus_gpa": 272.6, "shear_modulus_gpa": 56.994, "failures": [], "structure_from_the_learned_potential": {"cubic_cell_side_angstrom": 11.269, "positions_angstrom": {"Ni": [[0.811, 0.266, 0.63], [2.226, 9.327, 2.234], [8.946, 0.566, 3.555], [4.568, 2.303, 8.669], [4.636, 5.523, 2.92], [6.791, 1.402, 4.272], [3.839, 6.332, 10.552], [0.069, 10.075, 9.842], [0.766, 10.935, 6.069], [5.521, 0.721, 2.363], [7.75, 2.924, 6.142], [11.001, 5.526, 0.048], [5.689, 1.672, 6.531], [1.545, 7.866, 9.331], [4.098, 3.747, 10.607], [4.43, 10.358, 0.693], [8.479, 7.783, 3.983], [6.496, 0.93, 8.709], [11.194, 3.491, 3.999], [10.398, 11.215, 7.648], [4.118, 11.112, 9.523], [0.092, 9.312, 1.182], [10.952, 7.845, 10.666], [0.339, 6.322, 7.646], [0.624, 3.34, 11.142], [6.014, 5.71, 9.443], [1.721, 0.358, 9.191], [9.819, 10.87, 0.225], [6.122, 7.518, 10.928], [5.381, 10.799, 5.383], [5.866, 4.116, 7.069], [11.007, 3.94, 8.766], [9.33, 9.6, 2.465], [1.575, 4.398, 7.153]], "W": [[10.162, 1.485, 5.473], [0.948, 8.395, 5.976], [2.72, 6.851, 7.347], [7.462, 11.009, 1.482], [2.56, 10.202, 4.64], [4.246, 7.667, 1.418], [3.502, 3.063, 6.368], [2.779, 7.226, 3.694], [0.712, 5.501, 2.526], [1.55, 1.661, 4.704], [8.43, 10.444, 8.763], [0.26, 11.037, 3.243], [7.492, 8.694, 6.278], [8.945, 2.077, 8.148], [2.422, 9.659, 7.871], [7.466, 5.596, 5.504], [5.468, 1.421, 11.147], [1.67, 5.381, 9.712], [9.689, 7.072, 6.211], [9.726, 7.12, 1.649], [5.683, 5.089, 0.739], [8.129, 4.831, 8.075], [7.042, 8.217, 1.791], [4.387, 8.288, 9.179], [3.252, 0.615, 7.009], [8.541, 3.218, 3.914], [2.819, 1.566, 11.205], [9.806, 9.863, 5.194], [7.256, 2.987, 1.414], [5.672, 10.052, 7.746], [5.729, 6.857, 7.204], [9.745, 4.198, 1.748], [2.886, 0.487, 2.265], [9.865, 6.308, 9.255], [10.151, 4.207, 6.356], [7.246, 10.025, 3.936], [4.177, 5.547, 5.541], [8.082, 1.125, 10.644], [4.194, 1.415, 4.405], [8.733, 8.79, 10.966], [3.973, 4.87, 8.404], [7.84, 0.262, 6.325], [2.168, 2.831, 9.072], [1.023, 5.772, 5.205], [5.772, 3.738, 4.384], [1.209, 2.562, 2.094], [5.821, 7.409, 4.169], [10.829, 1.365, 9.891], [7.399, 5.623, 2.728], [4.705, 9.642, 3.115], [6.668, 3.357, 9.759], [9.951, 1.62, 1.605], [9.318, 3.551, 10.509], [6.356, 10.045, 10.401], [1.628, 7.332, 0.809], [2.729, 4.076, 3.865], [4.329, 2.938, 1.994], [7.585, 7.709, 8.804], [4.168, 8.643, 5.957], [0.635, 1.977, 7.27], [2.776, 4.93, 1.162], [10.408, 8.705, 8.1], [0.065, 8.163, 3.553], [2.348, 9.685, 10.906], [9.832, 5.669, 4.012], [8.069, 5.792, 11.141]]}}, "structure_relaxed_by_dft": {"cubic_cell_side_angstrom": 11.269, "positions_angstrom": {"Ni": [[0.798, 0.315, 0.657], [2.199, 9.304, 2.286], [8.924, 0.515, 3.619], [4.595, 2.275, 8.655], [4.63, 5.553, 2.938], [6.771, 1.393, 4.242], [3.819, 6.329, 10.337], [0.107, 10.066, 9.872], [0.754, 10.934, 6.015], [5.475, 0.713, 2.363], [7.739, 2.889, 6.122], [10.993, 5.599, 0.093], [5.727, 1.621, 6.551], [1.451, 7.82, 9.408], [4.121, 3.731, 10.601], [4.48, 10.389, 0.711], [8.499, 7.8, 3.983], [6.515, 0.955, 8.716], [11.241, 3.543, 4.1], [10.368, 11.173, 7.625], [4.113, 11.164, 9.521], [0.1, 9.359, 1.219], [10.851, 7.897, 10.72], [0.367, 6.229, 7.622], [0.648, 3.386, 11.12], [6.031, 5.678, 9.402], [1.722, 0.374, 9.276], [9.821, 10.858, 0.215], [6.119, 7.574, 10.814], [5.352, 10.773, 5.369], [5.937, 4.127, 7.106], [11.046, 3.906, 8.736], [9.3, 9.604, 2.469], [1.591, 4.26, 6.95]], "W": [[10.187, 1.486, 5.457], [0.963, 8.386, 5.935], [2.726, 6.871, 7.46], [7.457, 11.025, 1.522], [2.575, 10.193, 4.633], [4.238, 7.681, 1.316], [3.639, 3.03, 6.368], [2.788, 7.221, 3.649], [0.729, 5.495, 2.519], [1.606, 1.677, 4.722], [8.4, 10.395, 8.773], [0.261, 11.049, 3.235], [7.505, 8.658, 6.304], [8.922, 2.07, 8.153], [2.261, 9.665, 7.901], [7.494, 5.608, 5.505], [5.444, 1.415, 11.148], [1.652, 5.34, 9.737], [9.712, 7.082, 6.212], [9.679, 7.134, 1.678], [5.663, 5.205, 0.701], [8.185, 4.794, 8.069], [7.017, 8.17, 1.791], [4.248, 8.45, 9.253], [3.227, 0.592, 7.059], [8.545, 3.199, 3.909], [2.807, 1.616, 0.002], [9.809, 9.824, 5.19], [7.253, 3.063, 1.4], [5.664, 10.066, 7.72], [5.68, 6.882, 7.251], [9.762, 4.212, 1.751], [2.865, 0.48, 2.304], [9.927, 6.257, 9.254], [10.147, 4.247, 6.346], [7.214, 10.001, 3.934], [4.166, 5.513, 5.569], [8.078, 1.104, 10.659], [4.215, 1.41, 4.419], [8.653, 8.851, 10.928], [3.953, 4.773, 8.35], [7.856, 0.255, 6.312], [2.191, 2.816, 9.055], [1.081, 5.833, 5.191], [5.816, 3.795, 4.305], [1.17, 2.593, 2.113], [5.81, 7.396, 4.189], [10.8, 1.36, 9.913], [7.374, 5.627, 2.702], [4.684, 9.603, 3.107], [6.701, 3.374, 9.831], [9.95, 1.574, 1.68], [9.364, 3.546, 10.533], [6.319, 10.084, 10.362], [1.606, 7.358, 0.788], [2.727, 4.061, 3.854], [4.381, 2.973, 2.011], [7.675, 7.626, 8.763], [4.162, 8.613, 5.977], [0.611, 1.929, 7.287], [2.86, 5.021, 1.14], [10.465, 8.673, 8.114], [0.034, 8.136, 3.532], [2.391, 9.739, 10.942], [9.821, 5.655, 3.998], [8.072, 5.789, 11.085]]}}, "run_times": ["tight r²SCAN relaxation in our DFT code, 6 runs (100 atoms): 30 to 257 s each on 16 vCPUs (AMD EPYC, Intel Xeon).", "r²SCAN relaxations in our DFT code at a strain of each sign, 13 runs (100 atoms): 67 to 161 s each on 16 vCPUs (AMD EPYC, Intel Xeon)."]}